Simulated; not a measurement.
{"formula": "K3NbSe4", "space_group": "Pnma", "property": "point defect", "of": {"defect": "F on Se's site", "site": ["Se", "8d", 0.1657, 0.5698, 0.9479]}, "method": {"name": "r²SCAN+rVV10 supercell at one k-point, searched from several starting structures in PBEsol, corrected for its size, and set against HSE06's band edges", "program": "VASP 6.6.1, with our DFT code for the band edges and the permittivity, and pydefect 0.10.1 for the correction"}, "notes": ["The remaining notes are on the crystal's structure and ground state.", "The gap in r²SCAN+rVV10 is typically 20 to 30% too narrow, by our tests."], "caution": "Some of these results are doubtful; see the notes after them.", "structure": {"cell": {"a": 9.597, "b": 11.005, "c": 9.659}, "sites": [["K", "4c", 0.1298, 0.25, 0.0886], ["K", "8d", 0.0562, 0.5457, 0.2923], ["Nb", "4c", 0.2122, 0.25, 0.5156], ["Se", "4c", 0.19, 0.25, 0.7624], ["Se", "4c", 0.4824, 0.25, 0.0848], ["Se", "8d", 0.1657, 0.5698, 0.9479]], "relaxed_in": "r²SCAN+rVV10", "starting_structure": "a calculated one from the Materials Project"}, "values": {"host_band_gap_eV": 2.66, "stable_charges": [1, 0], "further_charges_may_be_stable": true, "transition_levels": [{"charges": "+1/0", "above_valence_band_eV": 1.61, "below_conduction_band_eV": 1.04, "kind": "electron localised at the defect"}], "formation_energy_with_fermi_level_at_valence_band_top_eV": {"+1": -0.49, "0": 1.12}, "formation_energy_with_fermi_level_in_mid_gap_eV": 0.83, "growth_for_these_energies": {"favours_the_defect": "most", "chemical_potentials_from_elements_at_0_K_eV": {"F": -4.82, "Se": -1.73}, "in_equilibrium_with": ["solid KF from the Materials Project", "solid K₃SeF from Alexandria", "solid KNb₆Se₈ from the Materials Project"]}, "unpaired_electrons": {"+1": 0, "0": 1}, "capture_of_a_carrier": {"charge_before": 0, "captures": "hole", "zero_phonon_line_eV": 1.61, "relaxation_energy_eV": 0.47, "mean_phonon_energy_meV": 29, "huang_rhys_factor": 16.6, "classical_barrier_to_nonradiative_capture_eV": 0.68, "emission_peak_if_radiative_eV": 1.14, "emission_width_at_300_K_eV": 0.39}}, "ground_state": {"method": "r²SCAN+rVV10", "program": "our DFT code", "energy_above_hull_meV_per_atom": 0, "magnetic_order": "none"}, "notes_on_the_results": {"notes": ["Charges from +1 to −1 were calculated, in a supercell of 64 atoms whose images lie 13.6 Å apart. There, at one mean-value k-point, away from Γ, VASP relaxed twelve defect structures with PBEsol, and then, with r²SCAN+rVV10, the best at each charge that the defect held. A relaxation stops, often at its first step in the second functional, once it is predicted to gain under 4 meV more in the first or 8 meV in the second, and that gain is counted. One that runs out of steps may have up to 50 meV left. The size correction (after Kumagai and Oba) uses a static permittivity of 6.9 to 10.8 by axis. Of three sites it is on the one that is lowest at a charge of +1, by 0.02 and 0.21 eV in PBEsol. Its other charges were started only there, and on another site its levels may differ.", "Aligned by the mean electrostatic potential, HSE06's valence-band top lies 0.25 eV below r²SCAN+rVV10's, and its conduction-band bottom 0.29 eV above r²SCAN+rVV10's, whose gap is 2.12 eV with the supercell's settings. Unless it is said below, a deep level stays put while those edges move, so its depth changes by that edge's shift.", "At the level (+1/0) the electron is localised on a single Nb (one with 1 F and 3 Se neighbours). Its energy is taken from the orbital that it fills, in the distorted cell with that orbital empty, since r²SCAN would spread it out, and moves with the conduction-band bottom from r²SCAN to HSE06. It isn't known whether the defect can turn negative, since no starting structure put a second electron into the first one's distortion.", "At a charge of +1, it has 1 Nb at 1.94 Å, where Se had 1 Nb at 2.39 Å, and lies 0.8 Å off the site. At a charge of 0 the defect has the localised electron. 75% of its orbital is on one Nb. The Nb's bond to F, of 1.94 Å, lengthens by 0.05 Å, and its 3 bonds to Se, of 2.36 to 2.40 Å, lengthen by 0.06 Å.", "At a charge of 0 the defect can capture a hole from the valence-band top, which frees 1.61 eV. The atoms then move, by 3.8 amu^½ Å in mass-weighted distance, and give 0.47 eV to phonons, so the emission peaks at 1.14 eV. Of that relaxation, 0.17 eV is the correction for the cell's size, mostly for the ions' polarisation beyond it. The motion and its forces are only those within the cell. By the forces that set off that motion, the phonons' mean energy is 29 meV, and so the Huang–Rhys factor is 17. That makes the band 0.27 eV wide at half its height in the cold, and 0.39 eV at 300 K. The two states' parabolas cross 0.68 eV up, which is the classical barrier to capture without light. Any error in HSE06's gap passes into these energies. Stiff modes rule the phonons' mean energy, so the Huang–Rhys factor is a lower bound. In our tests in GaN, this method's emission peaks were 0.15 to 0.9 eV too low.", "At a charge of −1 the extra electrons spread widely from each of the search's usual starting structures that settled in PBEsol, whose conduction band lies too low. So three distorted starting structures were relaxed again at a k-point where that band lies 0.14 eV higher. None gave a settled structure with those electrons localised in the gap. A DX centre isn't ruled out.", "F₂ is taken as no richer than at 1000 K and 1 bar, and all else is at 0 K. With the Fermi level less than 0.49 eV above the valence-band top its energy is below zero, so it would form until it had pushed the Fermi level back.", "Only the nearest neighbours are listed, so longer bonds may be left out. HSE06 often makes so wide a gap too narrow, by a few tenths of an eV or, in the widest, by over 2 eV, so levels may lie further from one edge or both than is given, and one just inside the true gap may be missed. The edges' error also passes into the formation energies of charged states, and of those with a shallow or localised carrier."], "on_the_method": {"known_error": "Twenty donors' levels were 0.15 eV from measured ones on average, but the seven deeper than 0.1 eV were 0.4 off and the worst 1.4; formation energies were 0.5 eV off for Schottky and Frenkel pairs, nearly all in halides, and a like calculation of neutral oxygen vacancies was 0.8 eV off."}}, "run_times": {"this_property": ["Our DFT code, r²SCAN single point (32 atoms, 8 k-points): 24 s on 4 vCPUs (AMD EPYC).", "Our DFT code, r²SCAN single point (32 atoms, 36 k-points): 13 s on 16 vCPUs (AMD EPYC).", "Our DFT code, r²SCAN single point with band energies, 2 runs (32 atoms): 9 s (3×3×3 k-mesh, bands at 4 k-points) and 27 s (8 k-points, bands at 46 k-points) on 16 vCPUs (AMD EPYC).", "Our DFT code, r²SCAN single point with band energies (32 atoms, 8 k-points, bands at 4 k-points): 27 s on 4 vCPUs (AMD EPYC).", "Our DFT code, HSE06 single point (32 atoms, 4 k-points): 3.0 min on 32 vCPUs (Intel Xeon).", "Our DFT code, r²SCAN DFPT Γ-point phonons, permittivity and Born charges with their ground state (32 atoms, 3×3×3 k-mesh, further k-points of its own for the field's response): 7.2 min on 16 vCPUs (Intel Xeon).", "pydefect, finite-size charge corrections, 16 runs: 2 to 4 s each on 4 vCPUs (AMD EPYC), summing to 43 s.", "Its runs, timed or not, include those on the perfect crystal, and any on an element, but not those behind its hull of competing phases."]}}